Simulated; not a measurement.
{"formula": "MgZn3O4", "space_group": "Pmn2_1", "property": "band gap's change with temperature", "method": {"name": "the non-adiabatic theory of Allen, Heine and Cardona, with r²SCAN's electrons and harmonic phonons from displaced atoms in a supercell, and a learned potential's thermal expansion", "program": "VASP 6.6.1, with our DFT code for the Born charges, the electronic permittivity and the expansion's effect on the gap; UPET 0.3.1 for the learned potentials; phonopy 4.13.0 to test the phonons; and our own scripts for the force constants, the longest polar waves, Fröhlich's estimate and the expansion", "known_error": "In our tests on tetrahedral group IV, III–V and II–VI semiconductors, 12 slopes near 300 K were typically 12% off measurement, mostly too gentle, and 15 zero-point shifts 40% off (most against the values in Miglio et al., arXiv:2011.12765), mostly too large in size, but other crystals may err far more: in LiH the method missed nearly all of the gap's measured fall from 0 to 300 K."}, "notes": ["Each shift, and each change of the cell, is from the static crystal, whose atoms are at rest. A band edge's shift is positive upward in energy. The edges' wave vectors are the ground state's, and a real or warm crystal may order its valleys otherwise. Excitons, spin–orbit coupling and the phonons' anharmonicity are left out.", "The thermal expansion is by the quasi-harmonic approximation to first order, in the learned potential PET-OMAD, on a structure that the potential relaxed and DFT didn't. Its strains are put on the cell that is given, and DFT gives their effect on the gap.", "Such potentials' expansions are typically 10 to 20% off measurement, and sometimes far more, and they often err on which axis expands more.", "The phonons were calculated in one supercell, of 64 atoms and with one wave vector for its electrons, and interpolated to a mesh of 12×14×14, with a correction for longer polar waves.", "A broadening of the levels by 20 meV leaves the polar phonons' part of the slope unsure by about 20%, and usually too steep.", "The interpolation has the atoms' dipoles but not their quadrupoles, which overstates the piezoelectric coupling to sound, and can steepen the gap's fall by a few hundredths of a meV/K.", "Fröhlich's binding, αħω, is what the field of the polar phonons alone would give a carrier at its band edge, and is only for comparison. Its mass is the square of the mean of √m over directions and over the edge's bands, a polar phonon's energy from the edge.", "The gap at 300 K is the ground state's gap plus the shift, so it has that gap's error.", "The remaining notes are on the crystal's structure and ground state.", "The gap of an oxide of Zn, Cd, In or tetravalent Sn in r²SCAN is often half the real one."], "structure": {"cell": {"a": 6.486, "b": 5.617, "c": 5.187}, "sites": [["Mg", "2a", 0, 0.1659, 0], ["Zn", "2a", 0, 0.8307, 0.4997], ["Zn", "4b", 0.2499, 0.3342, 0.5], ["O", "2a", 0, 0.1657, 0.6195], ["O", "2a", 0, 0.8339, 0.1175], ["O", "4b", 0.2487, 0.3326, 0.1178]], "relaxed_in": "r²SCAN", "starting_structure": "a calculated one from the Alexandria database"}, "values": {"slope_at_300_K_meV_per_K": -0.45, "zero_point_shift_meV": -304, "shift_at_300_K_meV": -375, "change_from_0_to_300_K_meV": -71, "band_gap_at_300_K_in_r²SCAN_eV": 1.58, "by_vibrations_at_a_fixed_lattice": {"slope_at_300_K_meV_per_K": -0.43, "zero_point_shift_meV": -286, "shift_at_300_K_meV": -356}, "by_thermal_expansion": {"slope_at_300_K_meV_per_K": -0.03, "zero_point_shift_meV": -18, "shift_at_300_K_meV": -19}, "valence_edge_at_a_fixed_lattice": {"at": "Γ", "slope_at_300_K_meV_per_K": 0.23, "zero_point_shift_meV": 185, "shift_at_300_K_meV": 222}, "conduction_edge_at_a_fixed_lattice": {"at": "Γ", "slope_at_300_K_meV_per_K": -0.2, "zero_point_shift_meV": -101, "shift_at_300_K_meV": -134}, "frohlich_coupling": {"hole": 3.0, "electron": 0.95}, "frohlich_binding_meV": {"hole": 220, "electron": 70}, "frohlich_mass_m_e": {"hole": 2.6, "electron": 0.26}, "mean_electronic_permittivity": 3.8, "mean_static_permittivity": 7.7, "mean_polar_phonon_meV": 74, "mean_phonon_meV": 43, "rms_displacement_along_one_axis_pm": {"O": {"0 K": 5.4, "300 K": 8.0}, "Mg": {"0 K": 5.0, "300 K": 8.0}, "Zn": {"0 K": 4.2, "300 K": 8.2}}, "volume_change_in_a_learned_potential_percent": {"0 K": 0.76, "300 K": 0.84}, "axes_change_at_300_K_in_a_learned_potential_percent": {"a": 0.28, "b": 0.33, "c": 0.23}}, "measured": ["Measured on MgZn3O4 (alloy, P63mc): band gap 3.83 eV (film, optical absorption).", "Measured on Mg0.25Zn0.75O (alloy, wurtzite, P63mc): band gap 3.8 eV (film, 300 K, optical absorption)."], "ground_state": {"method": "r²SCAN", "program": "our DFT code", "energy_above_hull_meV_per_atom": 24, "band_gap_eV": 1.95, "magnetic_order": "none"}, "notes_on_the_results": {"notes": ["A second learned potential, PET-MAD, gives its own expansion, likewise of a structure that it relaxed, which moves the gap by −17 meV at 0 K and −19 meV at 300 K, with a slope of −0.026 meV/K.", "Halving that mesh moves the shifts at 0 and 300 K by 21 and 8 meV, and the slope by 0.07 meV/K.", "In VASP's runs for the vibrations, the gap between the wave vectors of the ground state's edges is 1.95 eV before any shift."]}, "run_times": {"this_property": ["Our DFT code, r²SCAN single point, 8 runs (16 atoms): from 16 s (96 k-points) to 29 s (200 k-points) on 4 vCPUs (AMD EPYC), summing to 3.6 min.", "Our DFT code, r²SCAN DFPT permittivity and Born charges with their ground state (16 atoms, 96 k-points, further k-points of its own for the field's response): 46 s on 16 vCPUs (AMD EPYC).", "The learned potential PET-OMAD, relaxation, and quasi-harmonic phonons in supercells (16-atom unit cell): 2.9 min on 4 vCPUs (AMD EPYC).", "Our DFT code, r²SCAN single point with band energies, 9 runs (16 atoms, 48 k-points): from 9 s (bands at 7 k-points) to 21 s (bands at 42 k-points) on 4 vCPUs (AMD EPYC), summing to 2.5 min.", "The learned potential PET-MAD, relaxation, and quasi-harmonic phonons in supercells (16-atom unit cell): 3.4 min on 4 vCPUs (AMD EPYC)."]}}